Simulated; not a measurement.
{"formula": "Li2C5O5·2H2O", "space_group": "C2/c", "property": "spin–orbit splittings at the band edges", "method": {"name": "r²SCAN with spin–orbit coupling", "program": "dft", "known_error": "In our tests on 11 semiconductors with no atom heavier than tellurium, r²SCAN's split-off energies were typically 5% under the measured ones (in Carrier and Wei, arXiv:cond-mat/0403409), while its gaps are usually too narrow, and its spin splittings have had only one test against measurement (Sakano et al., arXiv:1205.3005)."}, "notes": ["The bands, and so the gap, were made self-consistent with spin–orbit coupling, with no atom moved.", "The crystal has an inversion, which with time reversal keeps every level twofold, so no band's spins are split.", "Coordinates of k are in the reciprocal axes of the conventional cell.", "The remaining notes are on the crystal's structure and ground state.", "The gap in r²SCAN+rVV10 is typically 20 to 30% too narrow, by our tests."], "values": {"r²SCAN_gap_without_the_coupling_eV": 1.88, "r²SCAN_gap_with_the_coupling_eV": 1.88, "valence_top_at": "Γ", "conduction_bottom_at": "zone-boundary point k = (1, 0, 0)", "valence_spin_splitting_meV": 0, "valence_spin_splitting_coefficient_α_eV_Å": 0, "conduction_spin_splitting_meV": 0, "conduction_spin_splitting_coefficient_α_eV_Å": 0}, "structure": {"cell": {"a": 14.863, "b": 7.564, "c": 6.38, "beta": 105.79}, "sites": [["Li", "8f", 0.112, 0.0584, 0.3128], ["H", "8f", 0.1983, 0.1389, 0.6865], ["H", "8f", 0.2435, 0.0388, 0.1328], ["C", "4e", 0, 0.7395, 0.25], ["C", "8f", 0.0513, 0.441, 0.275], ["C", "8f", 0.0827, 0.374, 0.791], ["O", "4e", 0, 0.9056, 0.25], ["O", "8f", 0.1024, 0.3091, 0.2988], ["O", "8f", 0.1654, 0.3239, 0.8317], ["O", "8f", 0.1835, 0.0242, 0.6151]], "relaxed_in": "r²SCAN+rVV10", "starting_structure": "a measured one from the Crystallography Open Database"}, "ground_state": {"method": "r²SCAN+rVV10", "program": "dft", "energy_above_hull_meV_per_atom": 177, "magnetic_order": "none"}, "notes_on_the_results": {"notes": ["Without the coupling, neither edge is a threefold level that lies clear of the other bands, so no split-off energy is given."]}, "run_times": {"this_property": ["r²SCAN single point (36 atoms, 30 k-points): 12 s on 4 vCPUs (AMD EPYC).", "r²SCAN single point (36 atoms, 120 k-points): 11 s on 16 vCPUs (AMD EPYC).", "r²SCAN single point with band energies, 2 runs (36 atoms, 30 k-points): 7 s (bands at 10 k-points) and 15 s (bands at 78 k-points) on 16 vCPUs (AMD EPYC).", "r²SCAN+SOC single point with band energies (36 atoms, 30 k-points, with a search for the band edges over many further k-points): 18 s on 16 vCPUs (AMD EPYC).", "Together these used 14 vCPU-minutes."]}}